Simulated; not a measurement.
{"formula": "CaB4O6F2", "space_group": "P-1", "property": "electric field gradients and quadrupole couplings", "method": {"name": "r²SCAN", "program": "dft", "known_error": "In our tests on 74 crystals, 83 quadrupole couplings of various elements lay typically 10% from the measured ones, and within 25% four times in five, though small ones can be far off."}, "notes": ["The gradients are for atoms at rest. Vzz is the tensor's principal value of largest size. A coupling is the size of eQVzz/h, for the isotope's tabulated quadrupole moment Q (Stone, IAEA, INDC(NDS)-0833, 2021). A site's number counts its element's sites in the structure's order.", "The remaining notes are on the crystal's structure and ground state.", "The gap in r²SCAN is typically 20 to 30% too narrow, by our tests."], "values": {"sites": {"Ca": {"Vzz_1e21_V_per_m2": -1.14, "asymmetry": 0.77, "isotope": "43Ca", "quadrupole_coupling_size_MHz": 1.13, "highest_NQR_line_MHz": 0.226}, "B1": {"Vzz_1e21_V_per_m2": 0.79, "asymmetry": 0.67, "Vzz_axis": "towards a neighbouring F", "isotope": "11B", "quadrupole_coupling_size_MHz": 0.774, "highest_NQR_line_MHz": 0.415}, "B2": {"Vzz_1e21_V_per_m2": 2.6, "asymmetry": 0.08, "Vzz_axis": "at 88° to its shortest bond (to O)", "isotope": "11B", "quadrupole_coupling_size_MHz": 2.55, "highest_NQR_line_MHz": 1.28}, "B3": {"Vzz_1e21_V_per_m2": 0.92, "asymmetry": 0.65, "Vzz_axis": "towards a neighbouring F", "isotope": "11B", "quadrupole_coupling_size_MHz": 0.905, "highest_NQR_line_MHz": 0.483}, "B4": {"Vzz_1e21_V_per_m2": 2.49, "asymmetry": 0.26, "Vzz_axis": "at 89° to its shortest bond (to O)", "isotope": "11B", "quadrupole_coupling_size_MHz": 2.45, "highest_NQR_line_MHz": 1.24}, "O1": {"Vzz_1e21_V_per_m2": 7.88, "asymmetry": 0.41, "isotope": "17O", "quadrupole_coupling_size_MHz": 4.88, "highest_NQR_line_MHz": 1.42}, "O2": {"Vzz_1e21_V_per_m2": 9.54, "asymmetry": 0.73, "isotope": "17O", "quadrupole_coupling_size_MHz": 5.91, "highest_NQR_line_MHz": 1.63}, "O3": {"Vzz_1e21_V_per_m2": 8.68, "asymmetry": 0.22, "isotope": "17O", "quadrupole_coupling_size_MHz": 5.37, "highest_NQR_line_MHz": 1.6}, "O4": {"Vzz_1e21_V_per_m2": 8.66, "asymmetry": 0.4, "isotope": "17O", "quadrupole_coupling_size_MHz": 5.36, "highest_NQR_line_MHz": 1.56}, "O5": {"Vzz_1e21_V_per_m2": 7.55, "asymmetry": 0.33, "isotope": "17O", "quadrupole_coupling_size_MHz": 4.67, "highest_NQR_line_MHz": 1.37}, "O6": {"Vzz_1e21_V_per_m2": 8.48, "asymmetry": 0.15, "isotope": "17O", "quadrupole_coupling_size_MHz": 5.25, "highest_NQR_line_MHz": 1.57}, "F1": {"Vzz_1e21_V_per_m2": 14.9, "asymmetry": 0.03}, "F2": {"Vzz_1e21_V_per_m2": 14.6, "asymmetry": 0.06}}}, "structure": {"cell": {"a": 6.465, "b": 6.485, "c": 8.766, "alpha": 98.56, "beta": 98.55, "gamma": 119.53}, "sites": [["Ca", "2i", 0.1298, 0.3847, 0.2566], ["B", "2i", 0.0101, 0.2506, 0.8174], ["B", "2i", 0.2738, 0.1205, 0.7223], ["B", "2i", 0.3367, 0.5108, 0.693], ["B", "2i", 0.4488, 0.0407, 0.2638], ["O", "2i", 0.0532, 0.0578, 0.7538], ["O", "2i", 0.1633, 0.4803, 0.7841], ["O", "2i", 0.2439, 0.8158, 0.2371], ["O", "2i", 0.3231, 0.9363, 0.7118], ["O", "2i", 0.4278, 0.3442, 0.7022], ["O", "2i", 0.4425, 0.2471, 0.266], ["F", "2i", 0.0607, 0.2832, 0.9904], ["F", "2i", 0.2138, 0.4548, 0.5237]], "relaxed_in": "r²SCAN", "starting_structure": "a calculated one from the Open Quantum Materials Database"}, "ground_state": {"method": "r²SCAN", "program": "dft", "energy_above_hull_meV_per_atom": 1, "magnetic_order": "none"}, "notes_on_the_results": {"notes": ["By Löwdin's projections, B2's p orbital along the axis of Vzz holds 0.49 electrons, and the two across it 0.61 each on average; B3's p orbital along the axis of Vzz holds 0.52 electrons, and the two across it 0.58 each on average; B4's p orbital along the axis of Vzz holds 0.50 electrons, and the two across it 0.61 each on average. These counts move charge from anions to cations, so they compare only between sites with like neighbours, and to about 0.03 electron. In our tests an imbalance of under 0.2 electron followed the gradient poorly."]}, "run_times": {"this_property": ["r²SCAN single point with electric field gradients (26 atoms, 144 k-points): 11 s on 16 vCPUs (AMD EPYC).", "r²SCAN single point (26 atoms, 144 k-points): 20 s on 16 vCPUs (AMD EPYC).", "Together these used 8.3 vCPU-minutes."]}}